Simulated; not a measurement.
{"formula": "Ba2HfTcO6", "space_group": "Fm-3m", "property": "electric field gradients and quadrupole couplings", "method": {"name": "r²SCAN", "program": "dft", "known_error": "In our tests on 74 crystals, none a known magnet or with a U, 83 quadrupole couplings lay typically 10% from the measured ones, but small ones can be far off, and in four salts with nearly degenerate d orbitals Fe's Mössbauer splittings were mostly 1.6 to 3 times too large."}, "notes": ["The gradients are for atoms at rest. Vzz is the tensor's principal value of largest size. A coupling is the size of eQVzz/h, for the isotope's tabulated quadrupole moment Q (Stone, IAEA, INDC(NDS)-0833, 2021).", "Spin–orbit coupling is left out, which can move the gradients at and beside Hf. In our tests it moved some heavy elements' by next to nothing, and Bi's in Bi₂Se₃ by over half.", "The gradients are those of the magnetic state, whose order, uneven filling of the orbitals or slight distortion can give a site a gradient or an asymmetry that the structure's symmetry forbids. Where it makes a site's atoms differ, the largest is given. An NQR line leaves out the hyperfine field of that order, which would split it.", "The remaining notes are on the crystal's structure and ground state.", "r²SCAN can choose the wrong magnetic order, or give one to a crystal that really has none."], "caution": "The crystal's structure or ground state is in some doubt; see the notes after the results.", "values": {"sites": {"Ba": {"Vzz_1e21_V_per_m2": -0.014, "asymmetry": 0.0, "isotope": "137Ba", "quadrupole_coupling_size_MHz": 0.081, "highest_NQR_line_MHz": 0.041}, "Hf": {"Vzz_1e21_V_per_m2": -0.37, "asymmetry": 0.0, "isotope": "177Hf", "quadrupole_coupling_size_MHz": 30.3, "highest_NQR_line_MHz": 6.49}, "Tc": {"Vzz_1e21_V_per_m2": -0.115, "asymmetry": 0.0, "isotope": "99Tc", "quadrupole_coupling_size_MHz": 0.357, "highest_NQR_line_MHz": 0.06}, "O": {"Vzz_1e21_V_per_m2": 4.56, "asymmetry": 0.05, "Vzz_axis": "along ⟨100⟩ (along its bonds to Hf and Tc)", "isotope": "17O", "quadrupole_coupling_size_MHz": 2.82, "highest_NQR_line_MHz": 0.846}}}, "structure": {"cell": {"a": 8.212}, "sites": [["Ba", "8c", 0.25, 0.25, 0.25], ["Hf", "4a", 0, 0, 0], ["Tc", "4b", 0.5, 0.5, 0.5], ["O", "24e", 0.2534, 0, 0]], "relaxed_in": "r²SCAN", "starting_structure": "a calculated one from the Alexandria database"}, "ground_state": {"method": "r²SCAN", "program": "dft", "energy_above_hull_meV_per_atom": 0, "magnetic_order": "antiferromagnetic"}, "notes_on_the_results": {"notes": ["Among the atoms of O, Vzz lies along 3 different directions.", "By Löwdin's projections, O's p orbital along the axis of Vzz holds 1.58 electrons, and the two across it 1.70 each on average. These counts move charge from anions to cations, so they compare only between sites with like neighbours, and to about 0.03 electron. In our tests an imbalance of under 0.2 electron followed the gradient poorly.", "The remaining notes are on the crystal's structure and ground state.", "Without a U, the gap in r²SCAN of a compound with moments on an open d shell can be several times too narrow."]}, "run_times": {"this_property": ["r²SCAN single point with electric field gradients (20 atoms, 150 k-points, spin-polarised): 31 s on 16 vCPUs (Intel Xeon).", "r²SCAN single point (20 atoms, 150 k-points, spin-polarised): 23 s on 16 vCPUs (Intel Xeon).", "Together these used 14 vCPU-minutes."]}}